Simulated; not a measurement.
{"material": "amorphous SiO₂/largely crystalline HfO₂ with an oxide layer of 75% In and 25% Ti", "family": "dipole layers between amorphous silica and largely crystalline hafnia", "design": {"dopant": "In", "codopant": "Ti", "share": 25}, "added_cations_1e14_per_cm2": {"In": 5.44, "Ti": 1.81}, "method": "Learned potentials made this structure. NEP89 quenched the two films, and PET-MAD relaxed them, and then, with every mass set to 25 u, melted the middle of the stack at 5000 K, held it at 3200 K for 4.5 ps, cooled it to 1400 K in 9 ps and then to 100 K, and relaxed it. r²SCAN at 500 eV (PAW, Γ point, dipole correction) then relaxed it for up to 12 steps, towards 0.12 eV/Å. Atoms tagged 0 stayed where the potentials put them, and those tagged 2 moved as one body. The undoped stacks' and crystalline oxides' values were calculated beforehand in the DFT code, with the same PAW files. A threshold shift is the vacuum step of a blank, which is the same stack with a layer of HfO₂, less this stack's.", "check_against_measurements": "This method missed its check: for six elements, differences between mean shifts were 0.32 V off, where 0.25 was allowed and predicting no change gives 0.44. That supports a large change's direction, and not its size. The other quantities are unchecked. No measured shift was compared for In. Measured with Ti alone, in other stacks: about +0.25 V for 1 nm of its oxide (Maeng et al., Applied Physics Letters 96, 082905, 2010).", "limits": "There is no silicon channel, gate metal or fixed charge, and the layer was put at the interface by hand. The potentials have no explicit long-range electrostatics. PET-MAD's energies favour large dipoles more than r²SCAN's do, so it probably exaggerates differences between layers. The slab's free faces can set its gap. The melt's height is fixed by an assumed volume for each oxide, which the added thickness mostly repeats.", "note": "This is one small glass. Its step scatters from glass to glass by 0.6 to 1.2 V, depending on the layer, so only the mean of many is a prediction. A state's shares are as the DFT code divides it among the atoms, and another division would give other shares.", "zero_of_the_shifts": "The blank only adds HfO₂ to HfO₂, which should shift nothing, yet its vacuum step lies 0.26 ± 0.05 V from that of the stack with no layer, for an unknown cause. So the zero of these shifts is unsure by about that much, and those from the blank were mostly more negative than the measured ones. This layer's mean shift is negative from the blank and positive from the stack with no layer, so the calculation doesn't show which way it moves a threshold.", "threshold_shift_of_all_cells_V": {"mean": -0.043, "standard_error": 0.065, "cells": 127, "mean_from_the_stack_with_no_layer": 0.22}, "r2SCAN": {"vacuum_step_hafnia_less_silica_eV": -1.184, "slab_gap_eV": 3.035, "highest_filled_state_shares": {"O": 0.95, "Si": 0.0, "Hf": 0.04, "Ti": 0.0, "In": 0.01}, "lowest_empty_state_shares": {"O": 0.42, "Si": 0.01, "Hf": 0.04, "Ti": 0.19, "In": 0.35}, "threshold_shift_V": 0.208, "largest_force_left_eV_per_angstrom": 0.11, "dopants": {"In": {"effective_coordination_number": 4.65, "oxygen_bond_angstrom": 2.106, "share_of_its_oxygens_on_Si": 0.13, "share_of_its_oxygens_on_Hf": 0.83}, "Ti": {"effective_coordination_number": 4.32, "oxygen_bond_angstrom": 1.878, "share_of_its_oxygens_on_Si": 0.0, "share_of_its_oxygens_on_Hf": 0.78}}, "Si_O_Si_bridges": 46, "oxygens_on_one_Si": 4, "O_O_bonds": 0}, "structure_from_the_learned_potentials": {"cell_angstrom": [10.5, 10.5, 29.0], "elements": "O O O O O O Si O Si Si Si O O O O O Si Si Si O O O O O O Si Si Si O O O Si O O O O Si O O O O Si O O O O Si Si O O Si Si O O Si O O O O O Si Si Si Si O O O Si O O O Si O O Hf O O Hf O Hf O O O Hf O Hf O O O O Hf O Hf Hf Hf Hf O O O O O O Hf O O O Hf O Hf O O O O Hf O O Hf Hf O O O Hf O O Hf O Hf O O O Hf Hf O O O Hf Hf O O O O Hf O O O O Ti In O O O Ti In In O O In O O O O O O In In", "tags": "101110011011010001010010011000100001011110010000100011110011111001010101211122122221221112212111211211222111121122221212211221122111221221112221111111111111111111111", "positions_angstrom": [[7.892, 2.654, 9.742], [5.072, 6.774, 6.452], [5.791, 5.882, 9.794], [7.978, 4.37, 11.709], [1.492, 8.226, 11.778], [7.881, 7.636, 6.114], [1.552, 8.604, 6.457], [5.876, 8.441, 10.686], [4.228, 5.494, 9.762], [4.148, 9.952, 6.29], [8.346, 0.07, 11.65], [3.485, 6.719, 10.555], [2.979, 3.093, 6.359], [3.678, 2.141, 12.424], [3.766, 5.393, 8.182], [9.77, 1.144, 8.546], [4.413, 2.364, 6.59], [5.786, 8.945, 12.238], [8.202, 1.289, 8.95], [4.017, 4.126, 10.612], [1.189, 4.68, 7.941], [5.832, 3.13, 6.282], [1.94, 0.219, 12.15], [2.469, 7.542, 7.322], [9.342, 5.638, 5.393], [1.961, 6.846, 11.066], [3.509, 0.615, 11.871], [9.357, 4.074, 5.84], [6.7, 7.83, 8.306], [0.802, 9.751, 7.32], [1.098, 6.694, 9.726], [0.252, 5.694, 8.802], [4.373, 0.968, 5.742], [9.897, 6.681, 7.801], [2.63, 5.498, 5.858], [8.021, 6.856, 10.522], [3.447, 0.871, 8.744], [8.353, 1.649, 12.108], [0.721, 9.863, 9.896], [6.005, 2.666, 11.558], [9.723, 6.12, 12.388], [7.42, 2.819, 6.562], [1.883, 1.278, 8.56], [4.864, 4.403, 13.202], [0.444, 3.66, 5.752], [4.423, 2.023, 8.179], [1.805, 4.212, 6.484], [0.62, 0.262, 8.56], [7.228, 9.738, 12.467], [3.784, 10.035, 7.882], [9.432, 7.019, 6.261], [6.34, 7.835, 6.728], [4.57, 10.032, 12.46], [9.772, 4.972, 9.889], [6.603, 7.286, 9.829], [1.768, 5.638, 12.145], [8.34, 2.939, 5.154], [7.462, 1.465, 7.496], [0.788, 6.328, 14.526], [3.77, 0.602, 10.28], [4.622, 3.41, 11.97], [8.861, 5.588, 11.093], [0.521, 5.438, 13.159], [3.541, 6.37, 6.907], [8.438, 3.956, 7.238], [7.967, 0.07, 10.032], [2.795, 9.296, 5.584], [7.57, 2.858, 11.312], [5.598, 9.187, 6.164], [9.83, 9.96, 12.049], [0.24, 7.899, 5.718], [0.86, 9.698, 11.489], [7.698, 3.172, 21.828], [3.721, 3.322, 18.051], [7.269, 7.021, 19.562], [10.291, 1.372, 16.011], [7.697, 10.173, 21.828], [3.859, 1.418, 22.325], [0.817, 3.153, 17.683], [1.194, 6.667, 23.42], [7.741, 1.42, 23.785], [10.226, 6.669, 22.026], [10.225, 3.169, 22.028], [7.573, 3.312, 19.779], [2.488, 4.918, 23.796], [1.194, 3.167, 23.421], [6.98, 10.093, 15.668], [5.916, 2.362, 16.396], [10.346, 10.097, 18.593], [7.741, 4.919, 23.783], [6.448, 3.166, 23.415], [6.296, 8.904, 19.993], [9.111, 4.918, 22.312], [2.453, 3.168, 19.595], [10.093, 4.814, 18.33], [7.934, 10.128, 19.578], [0.048, 1.417, 23.841], [8.277, 0.726, 17.621], [2.896, 10.187, 18.286], [5.302, 1.416, 23.846], [7.254, 6.81, 15.36], [3.541, 8.659, 20.244], [1.194, 10.166, 23.421], [0.047, 4.919, 23.842], [2.448, 6.671, 21.839], [6.451, 4.906, 19.445], [2.422, 6.736, 16.158], [8.966, 4.707, 20.206], [4.72, 10.166, 19.509], [10.224, 10.167, 22.029], [5.91, 6.998, 18.063], [3.713, 1.308, 20.237], [4.972, 10.167, 22.033], [6.448, 6.666, 23.414], [2.489, 1.421, 23.797], [5.301, 8.416, 23.846], [6.316, 8.217, 16.513], [9.111, 1.418, 22.313], [7.844, 8.711, 17.996], [2.446, 3.172, 21.837], [7.699, 6.671, 21.828], [9.995, 8.087, 18.162], [8.87, 1.44, 20.145], [2.489, 8.42, 23.794], [3.86, 8.417, 22.323], [9.62, 4.596, 16.175], [0.403, 3.257, 15.443], [5.301, 4.917, 23.846], [7.74, 8.419, 23.782], [8.754, 3.211, 18.2], [1.686, 10.028, 19.837], [10.096, 1.629, 18.276], [0.047, 8.416, 23.843], [4.972, 3.167, 22.033], [8.784, 6.425, 18.298], [6.448, 10.166, 23.415], [9.112, 8.417, 22.312], [0.988, 8.133, 19.58], [6.343, 1.07, 19.153], [8.9, 8.36, 20.182], [4.973, 6.666, 22.031], [3.859, 4.917, 22.324], [2.446, 10.173, 21.838], [3.681, 4.868, 20.201], [9.712, 8.448, 16.1], [3.153, 6.523, 17.942], [6.459, 0.875, 17.103], [2.314, 6.562, 19.788], [5.605, 7.684, 13.186], [2.213, 3.857, 15.39], [1.961, 8.645, 16.19], [3.407, 9.751, 16.481], [9.348, 6.502, 15.484], [4.766, 5.178, 18.178], [1.113, 1.53, 19.709], [0.614, 6.479, 17.318], [9.021, 10.308, 15.775], [5.224, 9.928, 17.485], [4.405, 5.283, 15.938], [3.438, 0.824, 15.708], [1.136, 4.78, 19.629], [4.391, 8.079, 15.839], [0.133, 3.928, 13.565], [5.475, 6.012, 14.3], [3.916, 2.934, 15.967]]}, "structure_after_r2SCAN": {"cell_angstrom": [10.5, 10.5, 29.0], "elements": "O O O O O O Si O Si Si Si O O O O O Si Si Si O O O O O O Si Si Si O O O Si O O O O Si O O O O Si O O O O Si Si O O Si Si O O Si O O O O O Si Si Si Si O O O Si O O O Si O O Hf O O Hf O Hf O O O Hf O Hf O O O O Hf O Hf Hf Hf Hf O O O O O O Hf O O O Hf O Hf O O O O Hf O O Hf Hf O O O Hf O O Hf O Hf O O O Hf Hf O O O Hf Hf O O O O Hf O O O O Ti In O O O Ti In In O O In O O O O O O In In", "tags": "101110011011010001010010011000100001011110010000100011110011111001010101211122122221221112212111211211222111121122221212211221122111221221112221111111111111111111111", "positions_angstrom": [[7.874, 2.651, 9.736], [5.072, 6.774, 6.452], [5.758, 5.909, 9.814], [7.927, 4.392, 11.661], [1.468, 8.245, 11.772], [7.881, 7.636, 6.114], [1.552, 8.604, 6.457], [5.843, 8.507, 10.634], [4.201, 5.511, 9.763], [4.148, 9.952, 6.29], [8.321, 0.076, 11.634], [3.461, 6.744, 10.541], [2.979, 3.093, 6.359], [3.614, 2.163, 12.388], [3.766, 5.393, 8.182], [9.77, 1.144, 8.546], [4.413, 2.364, 6.59], [5.74, 8.993, 12.191], [8.202, 1.289, 8.95], [3.98, 4.139, 10.593], [1.189, 4.68, 7.941], [5.832, 3.13, 6.282], [1.904, 0.237, 12.136], [2.469, 7.542, 7.322], [9.342, 5.638, 5.393], [1.937, 6.874, 11.048], [3.465, 0.636, 11.86], [9.357, 4.074, 5.84], [6.7, 7.83, 8.306], [0.802, 9.751, 7.32], [1.079, 6.715, 9.708], [0.252, 5.694, 8.802], [4.373, 0.968, 5.742], [9.897, 6.681, 7.801], [2.63, 5.498, 5.858], [7.981, 6.883, 10.474], [3.447, 0.871, 8.744], [8.298, 1.655, 12.104], [0.706, 9.863, 9.892], [5.963, 2.676, 11.536], [9.653, 6.217, 12.266], [7.42, 2.819, 6.562], [1.883, 1.278, 8.56], [4.781, 4.373, 13.198], [0.444, 3.66, 5.752], [4.423, 2.023, 8.179], [1.805, 4.212, 6.484], [0.62, 0.262, 8.56], [7.208, 9.735, 12.45], [3.784, 10.035, 7.882], [9.432, 7.019, 6.261], [6.34, 7.835, 6.728], [4.55, 10.086, 12.453], [9.746, 4.967, 9.854], [6.56, 7.315, 9.822], [1.718, 5.664, 12.11], [8.34, 2.939, 5.154], [7.462, 1.465, 7.496], [0.602, 6.47, 14.374], [3.758, 0.598, 10.276], [4.572, 3.408, 11.942], [8.805, 5.602, 11.02], [0.412, 5.512, 13.058], [3.541, 6.37, 6.907], [8.438, 3.956, 7.238], [7.955, 0.069, 10.022], [2.795, 9.296, 5.584], [7.528, 2.869, 11.297], [5.598, 9.187, 6.164], [9.802, 9.979, 12.038], [0.24, 7.899, 5.718], [0.829, 9.712, 11.485], [7.281, 3.372, 21.571], [3.377, 3.49, 17.81], [6.884, 7.219, 19.33], [9.964, 1.56, 15.827], [7.28, 10.373, 21.572], [3.442, 1.618, 22.068], [0.486, 3.344, 17.501], [0.777, 6.868, 23.163], [7.324, 1.62, 23.528], [9.809, 6.87, 21.769], [9.808, 3.369, 21.771], [7.192, 3.498, 19.52], [2.072, 5.118, 23.539], [0.777, 3.368, 23.164], [6.614, 10.272, 15.408], [5.602, 2.562, 16.12], [9.943, 10.302, 18.38], [7.324, 5.12, 23.526], [6.032, 3.367, 23.158], [5.903, 9.104, 19.728], [8.694, 5.119, 22.056], [2.056, 3.356, 19.306], [9.716, 5.031, 18.106], [7.542, 10.327, 19.325], [-0.369, 1.618, 23.584], [7.897, 0.923, 17.357], [2.51, 10.373, 18.011], [4.885, 1.617, 23.589], [7.016, 6.952, 15.252], [3.14, 8.871, 19.986], [0.778, 10.367, 23.164], [-0.37, 5.119, 23.585], [2.031, 6.871, 21.582], [6.084, 5.112, 19.217], [2.17, 6.932, 15.903], [8.577, 4.896, 19.958], [4.332, 10.359, 19.232], [9.807, 10.368, 21.773], [5.538, 7.196, 17.832], [3.299, 1.485, 19.969], [4.555, 10.368, 21.776], [6.031, 6.867, 23.157], [2.072, 1.621, 23.54], [4.884, 8.617, 23.589], [5.969, 8.402, 16.282], [8.694, 1.618, 22.056], [7.466, 8.92, 17.741], [2.029, 3.372, 21.581], [7.282, 6.872, 21.571], [9.62, 8.3, 17.922], [8.46, 1.65, 19.89], [2.072, 8.62, 23.538], [3.444, 8.618, 22.066], [9.319, 4.768, 15.931], [0.135, 3.429, 15.306], [4.884, 5.118, 23.589], [7.324, 8.619, 23.526], [8.393, 3.417, 17.946], [1.305, 10.241, 19.584], [9.714, 1.824, 18.046], [-0.37, 8.617, 23.586], [4.555, 3.368, 21.776], [8.419, 6.636, 18.093], [6.031, 10.367, 23.158], [8.695, 8.618, 22.056], [0.6, 8.342, 19.338], [5.95, 1.263, 18.882], [8.498, 8.565, 19.935], [4.556, 6.867, 21.774], [3.442, 5.118, 22.068], [2.029, 10.374, 21.582], [3.284, 5.059, 19.946], [9.376, 8.681, 15.857], [2.796, 6.715, 17.713], [6.09, 1.059, 16.833], [1.918, 6.77, 19.532], [5.502, 7.718, 13.094], [1.916, 4.151, 15.28], [1.624, 8.828, 15.892], [3.034, 9.947, 16.215], [9.13, 6.709, 15.28], [4.398, 5.366, 17.977], [0.717, 1.727, 19.479], [0.241, 6.701, 17.074], [8.661, 10.522, 15.508], [4.855, 10.113, 17.22], [4.144, 5.457, 15.757], [3.097, 1.034, 15.453], [0.752, 4.994, 19.388], [4.037, 8.246, 15.608], [-0.03, 4.008, 13.389], [5.366, 6.041, 14.205], [3.63, 3.159, 15.705]]}, "run_times": ["melt and quench of 2 cells with the learned potential PET-MAD, 64 runs (165 atoms): 2,012 to 5,506 s each on 4 vCPUs (AMD EPYC, Intel Xeon).", "r²SCAN relaxation, 127 runs (165 atoms): 102 to 1,129 s each on 16 vCPUs (AMD EPYC, Intel Xeon).", "HSE06 single point, 4 runs (165 atoms): 474 to 1,427 s each on 16 vCPUs (AMD EPYC, Intel Xeon)."]}